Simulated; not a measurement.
{"formula": "GdAl2Si2", "space_group": "P-3m1", "property": "surface energy and work function", "of": {"face": "(0 0 0 1)", "termination": "Al, with Si at 0.64 Å beneath it as cut"}, "method": {"name": "r²SCAN on a slab", "program": "dft", "known_error": "In our r²SCAN tests on four faces of Fe and Ni, work functions were 0.25 to 1.0 eV too low, and Fe's mean surface energy matched measurement; other magnets' are untested."}, "notes": ["The slab was started in the crystal's magnetic order, and no other was tried at the face.", "The surface stress is rough: in our test on one face of a metal, it went from 0.8 to 1.9 N/m with the mesh and the thickness.", "The moments are sizes, for each element's outermost atoms, however deep those lie. Each is within a sphere whose radius is about 0.4 of its atom's shortest bond, so a change in that bond at the face changes the value by that alone.", "The cut breaks 13.2 Al–Si (2.52 Å) bonds per nm², besides 19.8 Al–Al (3.06 Å) contacts, for the two new faces together.", "The slab is bare and stoichiometric. A learned potential (PET-OMat, with Tb for Gd) chose its cut and starting positions, from which r²SCAN relaxed it. A reconstruction may have been missed, and no other thickness was tried.", "The remaining notes are on the crystal's structure and ground state.", "r²SCAN can choose the wrong magnetic order in a metal."], "caution": "The crystal's structure or ground state is in some doubt; see the notes after the results.", "values": {"surface_energy_J_per_m2": 0.89, "work_function_eV": 4.21, "tensile_surface_stress_averaged_over_directions_N_per_m": 1.5, "outer_atoms_move_out_from_slab_middle_A": {"Al": -0.11}, "moment_within_spheres_of_topmost_atoms_μB": {"Gd": 7.12}, "their_moment_within_spheres_in_the_crystal_μB": {"Gd": 7.1}}, "structure": {"cell": {"a": 4.185, "c": 6.676}, "sites": [["Gd", "1a", 0, 0, 0], ["Al", "2d", "1/3", "2/3", 0.359], ["Si", "2d", "1/3", "2/3", 0.737]], "relaxed_in": "r²SCAN", "starting_structure": "a measured one from the Crystallography Open Database", "slab": {"atoms": 10, "thickness_A": 13.4, "surface_cell": {"a": 4.18, "b": 4.18, "gamma": 120.0}}}, "ground_state": {"method": "r²SCAN", "program": "dft", "energy_above_hull_meV_per_atom": 0, "magnetic_order": "ferromagnetic", "kind_of_order_is_decided_in_this_method": false}, "notes_on_the_results": {"notes": ["The remaining notes are on the crystal's structure and ground state.", "The magnetic order is undecided, since the lowest states are too close to rank with confidence."]}, "run_times": {"this_property": ["The learned potential PET-OMat, first guess at the structure, which DFT may not use (5 atoms): 10 s on 4 vCPUs (AMD EPYC).", "The learned potential PET-OMat, screening and relaxations of candidate slabs, 3 runs (at most 96 atoms): from 21 s (1 face) to 1.8 min (12 faces) on 16 vCPUs (AMD EPYC), summing to 2.7 min.", "r²SCAN relaxation in a fixed cell (20 atoms, 45 k-points, spin-polarised, cell with vacuum, 5 steps): 5 s on one H100 GPU.", "r²SCAN relaxation in a fixed cell (10 atoms, 81 k-points, spin-polarised, cell with vacuum, 5 steps): 24 s on 4 vCPUs (AMD EPYC 9R45).", "r²SCAN relaxation in a fixed cell, 2 runs (spin-polarised, cell with vacuum): 53 s (15 atoms, 54 k-points, 6 steps) and 1.7 min (30 atoms, 25 k-points, 5 steps) on 16 vCPUs.", "r²SCAN single point, 4 runs (spin-polarised): from 22 s (10 atoms, 169 k-points, cell with vacuum) to 2.3 min (20 atoms, 91 k-points, cell with vacuum) on 4 vCPUs, summing to 4.6 min.", "r²SCAN single point, 4 runs (spin-polarised): from 18 s (5 atoms, 2,106 k-points) to 47 s (30 atoms, 49 k-points, cell with vacuum) on 16 vCPUs, summing to 2.6 min.", "Together these used 2.4 vCPU-hours and 5 s of an H100.", "These runs were for 4 cuts of its faces together."]}}